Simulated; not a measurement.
{"formula": "CoHfF6", "space_group": "R-3m", "property": "magnetic ground state among collinear orders", "method": {"name": "r²SCAN+U (U = 2.3 eV on Co)", "program": "dft", "known_error": "On oxides and halides with a U in our tests, it told rightly whether a magnet has a net moment or is an antiferromagnet in 158 of 184, missed measured ordered moments by 0.3 μB on average, and gave an order to 10 of 11 that really have none. Its competing phases and elements may have used any of our builds. Put on one zero, their energies agreed within 0.13 meV per atom in nine of ten, but about one magnetic run in fifty ended in another state."}, "notes": ["The moments are spins alone, and a site's is that within a sphere whose radius is about 0.4 of its atom's shortest bond.", "The values with spin–orbit coupling rest on a further run, with no atom moved and the spins started along c. All the others leave it out.", "In our tests on five chlorides and bromides, the gap in r²SCAN with a U was up to 1.5 eV too narrow. We have tested no fluoride, whose gap may be several eV too narrow.", "With a U, an order of the d orbitals can distort a crystal far more than it really does."], "caution": "Some of these results are doubtful; see the notes after them.", "structure": {"cell": {"a": 5.731, "c": 13.81}, "sites": [["Co", "3a", 0, 0, 0], ["Hf", "3b", 0, 0, 0.5], ["F", "18h", 0.1645, 0.8355, 0.5835]], "relaxed_in": "r²SCAN+U (U = 2.3 eV on Co)", "starting_structure": "a calculated one, made by putting other elements into a structure from the Materials Project or the Crystallography Open Database and relaxing it with the learned potential PET-OMat"}, "values": {"magnetic_order": "antiferromagnetic", "kind_of_order_is_decided_in_this_method": true, "net_moment_μB_per_formula_unit": 0.0, "site_moments_μB": {"Co": [2.67, -2.67]}, "with_spin_orbit": {"sizes_of_spin_moments_μB": {"Co": 2.66}}, "without_it_on_the_same_k_points": {"sizes_of_spin_moments_μB": {"Co": 2.67}}, "list_of_orders": [{"order": "the ground state's order (spins opposed in 1/3 of the Co–Co pairs at 5.67 Å)", "energy_meV_per_magnetic_atom": -1.2}, {"order": "spins opposed in all of the Co–Co pairs at 5.67 Å", "energy_meV_per_magnetic_atom": -1.2}, {"order": "parallel spins", "energy_meV_per_magnetic_atom": 0}, {"order": "spins opposed in 2/3 of the Co–Co pairs at 5.67 Å", "energy_meV_per_magnetic_atom": 0.0}]}, "ground_state": {"method": "r²SCAN+U", "program": "dft", "energy_above_hull_meV_per_atom": 19}, "notes_on_the_results": {"notes": ["By their coarse meshes of k-points, the list's energies can be several meV off.", "The crystal's relaxation began in space group Fm-3m with 8 atoms in the primitive cell, and didn't keep that symmetry.", "Spins are opposed in 1/3 of the Co–Co pairs at 5.67 Å and in 2/3 at 5.73 Å. The spins form alternating (0 1 −1) layers, 4.7 Å apart. In the usual cubic axes of the undistorted crystal, they are (111) layers.", "This is the lowest state found from five collinear starts. The list's distances and energies, per Co, are from rougher runs with fewer k-points, on the structure relaxed from parallel spins. With the full k-points, and relaxed only where that promised a gain, this state lies 1.2 meV per Co below parallel spins. Relaxing this order promised next to no gain, so its structure is the one to which the parallel start relaxed. The list leaves out the state without moments, which lies at +3033.", "The electrons with a U may settle in several states, and this is the lowest that a search found in this cell. The orbitals with a U have less symmetry than the starting structure, and the atoms were free to follow. A run that starts from free atoms' orbitals, with high parallel spins, ends instead in a metal. That lies 159 meV per atom above the lowest state that a search of the orbitals finds, with both on a starting guess that a learned potential had relaxed and DFT hadn't."]}}